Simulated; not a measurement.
{"formula": "RaSi7P10", "space_group": "P1", "property": "spin–orbit splittings at the band edges", "method": {"name": "r²SCAN with spin–orbit coupling", "program": "dft", "known_error": "In our tests on 11 semiconductors with no atom heavier than tellurium, r²SCAN's split-off energies were typically 5% under the measured ones (in Carrier and Wei, arXiv:cond-mat/0403409), while its gaps are usually too narrow, and its spin splittings have had only one test against measurement (Sakano et al., arXiv:1205.3005)."}, "notes": ["The bands, and so the gap, were made self-consistent with spin–orbit coupling, with no atom moved.", "Coordinates of k are in the reciprocal axes of the conventional cell.", "The remaining notes are on the crystal's structure and ground state.", "Nearly all the compounds of Ra from which the hull is built are copies of like elements' compounds, so a missing competing phase is likelier than usual."], "structure": {"cell": {"a": 6.238, "b": 8.198, "c": 8.234, "alpha": 106.83, "beta": 98.68, "gamma": 105.33}, "sites": [["Ra", "1a", -0.0109, -0.0012, -0.0034], ["Si", "1a", 0.0329, 0.8234, 0.4453], ["Si", "1a", 0.2283, 0.5846, 0.0857], ["Si", "1a", 0.4059, 0.2982, 0.7364], ["Si", "1a", 0.4786, 0.6421, 0.5205], ["Si", "1a", 0.5609, 0.01, 0.3611], ["Si", "1a", 0.6576, 0.3827, 0.1703], ["Si", "1a", 0.9377, 0.4638, 0.6165], ["P", "1a", 0.0939, 0.3579, 0.815], ["P", "1a", 0.1999, 0.7242, 0.6416], ["P", "1a", 0.271, 0.0898, 0.4563], ["P", "1a", 0.3467, 0.4333, 0.2516], ["P", "1a", 0.4431, 0.8426, 0.0831], ["P", "1a", 0.5376, 0.1706, 0.911], ["P", "1a", 0.6561, 0.5514, 0.7212], ["P", "1a", 0.747, 0.905, 0.5531], ["P", "1a", 0.8253, 0.2541, 0.3469], ["P", "1a", 0.9111, 0.6366, 0.1644]], "relaxed_in": "r²SCAN", "starting_structure": "a guess, made by putting other elements into another crystal's structure, with its cell estimated from like compounds, by learned potentials and a fit to DFT's volumes"}, "values": {"r²SCAN_gap_without_the_coupling_eV": 1.07, "r²SCAN_gap_with_the_coupling_eV": 1.07, "valence_top_at": "near k = (−0.48, 0.45, 0.48)", "conduction_bottom_at": "near k = (0.01, 0, −0.5)", "valence_spin_splitting_meV": 2, "valence_spin_splitting_coefficient_α_eV_Å": 0.08, "conduction_spin_splitting_meV": 0, "conduction_spin_splitting_coefficient_α_eV_Å": "under 0.05"}, "ground_state": {"method": "r²SCAN", "program": "dft", "energy_above_hull_meV_per_atom": 0, "magnetic_order": "none"}, "notes_on_the_results": {"notes": ["Without the coupling, neither edge is a threefold level that lies clear of the other bands, so no split-off energy is given.", "Spins at the valence edge: the band's two branches lie 2.1 meV apart. The edge lies 0.049 Å⁻¹ from the zone-boundary point k = (0.5, −0.5, 0.5), where time reversal makes them meet, and under 1 meV higher than the band there. Near that point they part by 2αk, with a linear coefficient α of 0.08 eV Å roughly along [2 −1 3] and next to nothing across it. The edge was found in a direction in which α is under 0.05 eV Å. The spins keep mostly to one axis, roughly along [3 0 −1]. Their component along it makes up 93% of their squared length, with each direction of k weighted by its splitting squared. Rashba's pattern makes up 44% of the spins' squared length, with the same weights.", "Spins at the conduction edge: the band's two branches lie within 1 meV of each other. Near the zone-boundary point k = (0, 0, 0.5) they have no splitting that is linear in k, or one with a coefficient under 0.05 eV Å. The fit gives about 0.031, which is too small to be resolved here.", "The remaining notes are on the crystal's structure and ground state.", "At its size, the gap in r²SCAN is typically 20 to 40% too narrow, by our tests, and can be under half the real one."]}, "run_times": {"this_property": ["r²SCAN+SOC single point with band energies (18 atoms, 36 k-points, with a search for the band edges over many further k-points): 15 min on 16 vCPUs (Intel Xeon)."]}}